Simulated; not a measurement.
{"formula": "ZrSnS3", "space_group": "Pnma", "property": "relaxed structure and ground state", "method": {"name": "revPBE", "program": "dft", "in_general": "The crystal is relaxed with density functional theory in a plane-wave PAW code, using revPBE, a GGA functional, with spin. DFT starts from a learned potential's guess (PET-MAD or PET-OMat) where that lies near the starting structure, and from the starting structure too where the guess goes far. A few collinear magnetic orders are tried wherever a moment survives, and the relaxation keeps the starting symmetry unless such an order lowers it. All this is at 0 K, for perfectly ordered crystals, without zero-point energy, spin–orbit coupling, a Hubbard U or long-range dispersion forces."}, "caution": "Some of these results are doubtful; see the notes after them.", "values": {"volume_Å3_per_atom": 36.71, "density_g_per_cm3": 2.77, "formation_energy_eV_per_atom": -1.096, "band_gap_eV": 1.38, "least_direct_gap_eV": 1.38, "magnetic_order": "none"}, "structure": {"cell": {"a": 10.953, "b": 3.764, "c": 17.812}, "sites": [["Zr", "4c", 0.1248, 0.25, 0.0496], ["Sn", "4c", 0.1401, 0.25, 0.6519], ["S", "4c", 0.0288, 0.25, 0.9167], ["S", "4c", 0.2218, 0.25, 0.5134], ["S", "4c", 0.2045, 0.25, 0.1867]], "relaxed_in": "revPBE", "starting_structure": "a measured one from the Crystallography Open Database", "before_relaxation": {"space_group": "Pnma", "cell": {"a": 9.188, "b": 3.717, "c": 13.839}, "sites": [["Zr", "4c", 0.1638, 0.25, 0.0495], ["Sn", "4c", 0.0367, 0.25, 0.6715], ["S", "4c", 0.0123, 0.25, 0.8924], ["S", "4c", 0.1682, 0.25, 0.4918], ["S", "4c", 0.2742, 0.25, 0.2166]]}}, "measured": ["The calculation began from the structure of COD 2001131 (Meetsma et al., Acta Crystallographica C, 1993, doi:10.1107/S0108270193005888)."], "notes_on_the_results": {"notes": ["Relaxed ZrSnS₃: space group Pnma, 20 atoms in the primitive cell, 36.71 Å³ per atom, 2.77 g/cm³", "Neighbours: Zr has 6 S (4 at 2.59 and 2 at 2.60 Å) [ZrS₆ octahedron]. Sn has 3 S (2 at 2.61 and 1 at 2.62 Å) [SnS₃ trigonal pyramid]. S1 has 3 Zr at 2.59 Å. S2 has 2 Zr at 2.60 Å and 1 Sn at 2.62 Å. S3 has 1 Zr at 2.59 Å and 2 Sn at 2.61 Å. The shortest Zr–Sn distance is 3.67 Å, Zr–Zr 3.76 Å and Sn–Sn 3.76 Å.", "The strongest bonds, judged by their lengths, form chains, and the shortest contact between those is Sn–S at 4.87 Å.", "DFT ends in this structure both from the starting structure and from a learned potential's guess.", "Formation energy: −1.096 eV per atom, from hcp Zr (space group P6_3/mmc), grey Sn (space group Fd-3m) and orthorhombic S₈ (space group Fddd).", "Magnetism: no moments survive from a start with parallel spins.", "Band gap (revPBE): 1.38 eV, direct, at a point near k = (0.39, 0, 0). Here k is in the reciprocal axes of the conventional cell."], "on_the_method": {"caveats": ["Its layers, chains or molecules are all but unbound in this functional, so its volume probably depends on where the relaxation stopped."]}}, "run_times": {"this_calculation": ["revPBE single point, 2 runs (20 atoms, 20 k-points, spin-polarised): 12 s each on 4 vCPUs (AMD EPYC).", "revPBE relaxation, 4 runs (20 atoms): from 13 s (10 k-points, 2 steps) to 96 s (20 k-points, 17 steps) on 4 vCPUs (AMD EPYC), summing to 3.0 min.", "revPBE relaxation (20 atoms, 60 k-points, 2 steps): 6 s on 16 vCPUs (AMD EPYC).", "revPBE single point with band energies (20 atoms, 16 k-points, bands at 46 k-points): 13 s on 16 vCPUs (AMD EPYC).", "revPBE single point with band energies, 2 runs (20 atoms, 16 k-points): 14 s (bands at 7 k-points) and 17 s (bands at 18 k-points) on 4 vCPUs (AMD EPYC).", "Together these used 21 vCPU-minutes."]}}